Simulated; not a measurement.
{"formula": "Ca2Au4ZnGe3", "space_group": "P-4m2", "property": "optical response and colour of a metal", "method": {"name": "r²SCAN", "program": "dft", "known_error": "In our tests on 21 metals, its reflectance near 633 nm missed the measured one by 4 percentage points in the median, but by 19 to 28 in copper, TiN and AuAl₂, and in an earlier test by 38 in VN."}, "notes": ["The spectrum is that of independent particles, without local fields or spin–orbit coupling. The free electrons' damping isn't calculated, but taken as 0.1 eV. The transitions between bands are smeared by 0.1 eV, and their lifetimes, which would smooth peaks and dips, are left out.", "A reflectance is a flat surface's at normal incidence, and the colour is that of its mirror reflection in daylight. They and ε are means over polarisations. The film is free-standing and has that mean ε, and the sunlight is AM1.5G. The sphere is far smaller than the wavelength, and a value for a range is a mean over photon energy. The dip is the lowest clear local minimum from 390 to 750 nm, and its place is only rough.", "r²SCAN puts the filled d bands of Au too high, so any transitions from them begin too low, in a true metal by some tenths of an eV.", "The lowest plasmon is taken as the first energy at which ε₁ rises through zero with an ε₂ under 2, or under 5 if that zero is sharp. The strongest peak of energy loss can lie far higher. Over 8 eV ε₁ often grazes zero, so the plasmon can be many eV wide, and another zero could have counted. Its energy hasn't been tested against measurement."], "structure": {"cell": {"a": 4.342, "c": 10.734}, "sites": [["Ca", "2g", 0, 0.5, 0.2444], ["Au", "1a", 0, 0, 0], ["Au", "1b", 0.5, 0.5, 0], ["Au", "2g", 0, 0.5, 0.6324], ["Zn", "1c", 0.5, 0.5, 0.5], ["Ge", "1d", 0, 0, 0.5], ["Ge", "2g", 0, 0.5, 0.8639]], "relaxed_in": "r²SCAN", "starting_structure": "a calculated one from the Alexandria database"}, "values": {"unscreened_plasma_energy_of_free_electrons_eV": 5.23, "least_unscreened_plasma_energy_over_polarisations_eV": 5.03, "polarisation_of_plasmon_and_onset": "none, as they are those of the mean ε", "lowest_plasmon_eV": 12.79, "interband_onset_eV": null, "reflectance_percent": {"450 nm": 47, "550 nm": 56, "633 nm": 51, "650 nm": 53}, "permittivity_at_633_nm": {"ε1": -2.2, "ε2": 13}, "dip_in_reflectance": {"wavelength_nm": 630, "reflectance_percent": 51}, "interband_ε2": {"0.5 eV": 69, "0.75 eV": 43, "1 eV": 21, "1.25 eV": 18, "1.5 eV": 17, "2 eV": 14, "3 eV": 11, "5 eV": 7.1}, "plasmonic_quality_−ε1/ε2_at_633_nm": 0.17, "colour_CIELAB": {"L*": 79, "a*": -5, "b*": 7, "C*": 8}, "sunlight_absorbed_by_an_opaque_piece_percent": 37, "daylight_through_a_10_nm_film_percent": 31, "width_of_hyperbolic_range_eV": 0.0, "absorption_of_a_small_sphere_in_water_um2_per_um3": {"400 to 700 nm": 22, "700 to 1350 nm": 6.3}, "mean_interband_ε2_from_800_to_2500_nm": 31}, "ground_state": {"method": "r²SCAN", "program": "dft", "energy_above_hull_meV_per_atom": 45, "magnetic_order": "none"}, "notes_on_the_results": {"notes": ["The free electrons' plasma energy is 5.23 eV (5.3 across c and 5.0 along c). With the transitions between bands, the lowest plasmon lies at 12.79 eV, where the mean ε₁ rises through zero and ε₂, with the free electrons' part, is 1.2.", "The mean ε₂ of the transitions between bands is already over 1 at 0.3 eV, the lowest energy that is looked at, so no onset is given. A clear window, in which it stays under 1 just above the plasmon, is looked for only where the plasmon lies under 5 eV.", "At 633 nm, by axis, ε is 0.42 + 13i across c and −7.5 + 13i along c. Depending on the polarisation, it reflects 47% across c and 61% along c, a contrast of 14 points.", "The absorption of a small sphere of it in water has no strong, clear peak between 0.5 and 5 eV, but rises to 64 μm² per μm³ by 5 eV. The sphere's plasmon needs ε₁ near −3.5 and a small ε₂.", "From 1.94 eV to 2.18 eV, ε₁ is negative for one polarisation and positive for another, and that is the widest of several such stretches. But to count as hyperbolic it has to be larger in size than ε₂ in both, and no such range is 0.05 eV wide. Within that stretch it comes nearest at 2.04 eV, where ε is 1.0 + 15i across c and −8.4 + 13i along c."]}, "run_times": {"this_property": ["r²SCAN single point with independent-particle optics (10 atoms, 294 k-points, 147-point k-mesh for the optics, 147 bands, k·p interpolation between the k-points): 2.2 min on 4 vCPUs (Intel Xeon)."]}}